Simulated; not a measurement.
{"molecule": "TiS", "what": "The cross section and rate for the ionisation of titanium monosulfide by electrons, with its polarisability, in the gas", "formula": "STi", "about": "Each species is calculated as one molecule in vacuum, in its lowest form found. Molecules are chosen to fill series, and some have never been made.", "series": ["The ions of MS, in the gas"], "method": {"structure": "The lowest form found of the neutral, a triplet, from starts that the learned potential OrbMol-v2 proposed. It was relaxed in ωB97X-D3(BJ), in PySCF.", "cross_section": "The binary-encounter-Bethe (BEB) model of Kim and Rudd (Phys. Rev. A 50, 3954), a formula with no fitted constant, on the binding and kinetic energies of Hartree–Fock orbitals from PySCF 2.15.1. Those are in def2-TZVP. The level with the largest share (74%) of the orbital that ωB97X-D3(BJ)'s ion lacks is moved to ωB97M-V's vertical ionisation energy, as is any that lies above that, and the others keep Hartree–Fock's energies, which are often too deep. The rates depend strongly on those levels, so they're rougher than the peak. It's the total over all the ions that a collision gives, but leaves out excitation followed by autoionisation. Orbitals of like energies are listed together. Atoms beyond Ne have that basis uncontracted, and SBKJC core potentials, after Huo and Kim (Chem. Phys. Lett. 319, 576). Ionisation from those cores is left out.", "on_G₀W₀'s_levels": "The same sum, on ωB97X-D3(BJ)'s orbitals in that basis, with their binding energies from PySCF's G₀W₀ (density-fitted, by analytic continuation), and with no level moved. Each estimates a band of the photoelectron spectrum, without spin–orbit coupling, though beyond about 20 eV a real band often breaks up into satellites. Levels that DFT puts deeper than 40 eV only keep DFT's energies, and are marked so. A level's make-up is Löwdin's, in the free atoms' orbitals. Each spin has levels of its own, which only roughly stand for the ion's multiplets.", "dipole_and_polarisability": "ωB97M-V without its VV10 term, in PySCF, with all electrons in x2c-TZVPPall and diffuse functions. The polarisability is the electronic part alone, from the dipole in small static fields."}, "checks_against_measurements": ["On 1 measured peak cross section of a transition metal's compound, BEB on Hartree–Fock's levels is off by 0.30 Å² (2.0%), but that is too few to judge. BEB on G₀W₀'s levels is off by 9.7%.", "The rates, and the cross sections away from the peak, aren't checked.", "On 23 measured first photoelectron bands of transition metals' compounds (mostly closed shells), G₀W₀ is off by a mean of 0.25 eV (2.6%) and at most 0.7 eV, which passes the limit of 5% that was set beforehand. Their deeper levels aren't checked.", "On 16 measured polarisabilities (of hydrides, halides, three metallocenes and OsO4), ωB97M-V is off by a mean of 0.31 Å³ (3.6%), which passes the limit of 6% that was set beforehand, as do its trends. It had no case like this one, so this counts as unchecked."], "doubts": ["Some of these results are doubtful; see the notes after them."], "vertical_ionisation_energy_eV": {"ωB97M-V": 7.05, "PBE0-D3(BJ)": 7.17, "r²SCAN-D4": 7.18, "B2GP-PLYP-D3(BJ)": 7.04, "CCSD(T)": 7.0}, "Hartree–Fock_orbitals_[binding_eV,kinetic_eV,electrons]": [[7.4, 13.6, 1, "moved to the ionisation energy"], [8.8, 20.1, 2], [9.2, 19.3, 2], [10.5, 25.4, 1], [10.9, 75.2, 1], [12.0, 103.6, 1], [21.8, 16.5, 1], [23.2, 14.8, 1], [47.5, 64.8, 3], [51.4, 64.8, 3], [77.8, 36.7, 1], [81.1, 36.8, 1]], "BEB_cross_section_Å²": {"8 eV": 0.239, "10 eV": 1.16, "12 eV": 2.58, "15 eV": 4.44, "20 eV": 6.51, "30 eV": 8.54, "50 eV": 9.4, "70 eV": 9.16, "100 eV": 8.4, "200 eV": 6.24, "500 eV": 3.53, "1000 eV": 2.11}, "its_peak": {"eV": 50, "Å²": 9.4}, "BEB_rate_coefficient_for_Maxwellian_electrons_m³_per_s": {"kT = 2 eV": {"value": 1.3e-15, "with_the_methods'_highest_and_lowest_ionisation_energies": [1.3e-15, 1.4e-15]}, "kT = 3 eV": {"value": 6.8e-15, "with_the_methods'_highest_and_lowest_ionisation_energies": [6.6e-15, 6.9e-15]}, "kT = 5 eV": {"value": 2.9e-14, "with_the_methods'_highest_and_lowest_ionisation_energies": [2.8e-14, 2.9e-14]}, "kT = 10 eV": {"value": 1e-13, "with_the_methods'_highest_and_lowest_ionisation_energies": [1e-13, 1e-13]}}, "on_G₀W₀'s_levels": {"G₀W₀_levels_[binding_eV,kinetic_eV,electrons,make-up]": [[7.3, 30.4, 1, "65% Ti 4s, 24% Ti 3d"], [8.1, 101.0, 1, "95% Ti 3d"], [8.8, 23.2, 2, "81% S 3p"], [8.8, 27.1, 2, "74% S 3p, 24% Ti 3d"], [9.4, 29.9, 1, "78% S 3p"], [9.5, 48.1, 1, "61% S 3p, 30% Ti 3d"], [18.8, 15.1, 2, "86% S 3s"], [42.4, 64.3, 3, "99% Ti 3p", "DFT's"], [44.1, 64.5, 3, "99% Ti 3p", "DFT's"], [67.6, 36.5, 1, "99% Ti 3s", "DFT's"], [69.2, 36.6, 1, "99% Ti 3s", "DFT's"]], "BEB_cross_section_Å²": {"8 eV": 0.108, "10 eV": 1.07, "12 eV": 2.53, "15 eV": 4.34, "20 eV": 6.44, "30 eV": 8.73, "50 eV": 9.89, "70 eV": 9.78, "100 eV": 9.1, "200 eV": 6.86, "500 eV": 3.91, "1000 eV": 2.34}, "its_peak": {"eV": 56, "Å²": 9.92}, "BEB_rate_coefficient_for_Maxwellian_electrons_m³_per_s": {"kT = 2 eV": 1.2e-15, "kT = 3 eV": 6.5e-15, "kT = 5 eV": 2.8e-14, "kT = 10 eV": 1e-13}, "agreement": "Its first level, at 7.26 eV, is 3% above ωB97M-V's vertical ionisation energy. Its peak is 6% above that on Hartree–Fock's levels, and its rate at kT = 3 eV is 5% below theirs."}, "in_ωB97M-V": {"dipole_moment_D": 6.32, "mean_polarisability_Å³": "It has no value, since the dipole didn't change linearly with the field."}, "atoms_in_ωB97X-D3(BJ)_Å": "Ti 0.000 0.000 0.000; S -1.721 0.422 1.048", "notes_on_the_results": {"doubts": ["In the reference determinant of CCSD(T), TiS⁺ at the neutral's structure is a mixture of spins (⟨S²⟩ is 0.94, against 0.75 for a pure doublet), which makes CCSD(T) and B2GP-PLYP-D3(BJ) less sure."]}, "run_times": ["ωB97X-D3(BJ) relaxations of a neutral species, with its vibrations, and its single points in four functionals and with spin–orbit coupling, and its ions at that structure, its Hartree–Fock orbitals and its dipole in small fields, in PySCF (2 atoms): 224 s on 4 vCPUs (Intel Xeon).", "ωB97X-D3(BJ) single points of a neutral and its cation, with the neutral's Hartree–Fock orbitals and G0W0 levels, in PySCF (2 atoms): 23 s on 4 vCPUs (Intel Xeon)."]}